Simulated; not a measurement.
{"material": "amorphous SiO₂/largely crystalline HfO₂ with an oxide layer of 75% Na and 25% Dy", "family": "dipole layers between amorphous silica and largely crystalline hafnia", "design": {"dopant": "Na", "codopant": "Dy", "share": 25}, "added_cations_1e14_per_cm2": {"Dy": 1.81, "Na": 5.44}, "method": "Learned potentials made this structure. NEP89 quenched the two films, and PET-MAD relaxed them, and then, with every mass set to 25 u, melted the middle of the stack at 5000 K, held it at 3200 K for 4.5 ps, cooled it to 1400 K in 9 ps and then to 100 K, and relaxed it. r²SCAN in our DFT code at 500 eV (PAW, Γ point, dipole correction) then relaxed it for up to 12 steps, towards 0.12 eV/Å. Atoms tagged 0 stayed where the potentials put them, and those tagged 2 moved as one body. The undoped stacks' and crystalline oxides' values were calculated beforehand in our DFT code, with the same PAW files. A threshold shift is the vacuum step of a blank, which is the same stack with a layer of HfO₂, less this stack's. The learned potential is poor for open 4f shells, so it melted Y in place of Dy, and only the DFT relaxation tells the two apart. There Dy is trivalent, with its 4f electrons held in the core, so their levels are left out of the gap.", "check_against_measurements": "This method missed its check: for six elements, differences between mean shifts were 0.32 V off, where 0.25 was allowed and predicting no change gives 0.44. That supports a large change's direction, and not its size. The other quantities are unchecked. Measured with Dy alone, in other stacks: about −0.25 V from a 1 nm cap, of which an unknown share reached the interface (Van Elshocht et al., Journal of Vacuum Science and Technology B 27, 209, 2009). No measured shift was compared for Na.", "limits": "There is no silicon channel, gate metal or fixed charge, and the layer was put at the interface by hand. The potentials have no explicit long-range electrostatics. PET-MAD's energies favour large dipoles more than r²SCAN's do, so it probably exaggerates differences between layers. The slab's free faces can set its gap. The melt's height is fixed by an assumed volume for each oxide, which the added thickness mostly repeats.", "note": "This is one small glass. Its step scatters from glass to glass by 0.6 to 1.2 V, depending on the layer, so only the mean of many is a prediction. A state's shares are as our DFT code divides it among the atoms, and another division would give other shares.", "caution": "Some of these results are doubtful; see the notes after them.", "zero_of_the_shifts": "The blank only adds HfO₂ to HfO₂, which should shift nothing, yet its vacuum step lies 0.26 ± 0.05 V from that of the stack with no layer, for an unknown cause. So the zero of these shifts is unsure by about that much, and those from the blank were mostly more negative than the measured ones.", "threshold_shift_of_all_cells_V": {"mean": -1.34, "standard_error": 0.082, "cells": 127, "mean_from_the_stack_with_no_layer": -1.087}, "r2SCAN": {"vacuum_step_hafnia_less_silica_eV": 1.508, "slab_gap_eV": 2.798, "highest_filled_state_shares": {"O": 0.94, "Si": 0.0, "Hf": 0.06, "Na": 0.0, "Dy": 0.0}, "lowest_empty_state_shares": {"O": 0.64, "Si": 0.26, "Hf": 0.0, "Na": 0.1, "Dy": 0.0}, "threshold_shift_V": -3.182, "largest_force_left_eV_per_angstrom": 0.111, "dopants": {"Dy": {"effective_coordination_number": 6.28, "oxygen_bond_angstrom": 2.318, "share_of_its_oxygens_on_Si": 0.5, "share_of_its_oxygens_on_Hf": 0.79}, "Na": {"effective_coordination_number": 3.79, "oxygen_bond_angstrom": 2.335, "share_of_its_oxygens_on_Si": 0.6, "share_of_its_oxygens_on_Hf": 0.55}}, "Si_O_Si_bridges": 43, "oxygens_on_one_Si": 10, "O_O_bonds": 0}, "structure_from_the_learned_potentials": {"cell_angstrom": [10.5, 10.5, 29.0], "elements": "O O O Si O O O Si Si Si O O O O Si O O O O O O O O O O Si Si O O O Si Si O Si O O Si O O O Si Si Si O Si O O Si O O O O O O O O Si O Si O O Si Si O Si O Si Si O Si O O O Hf O O Hf O O Hf O O O Hf O O Hf Hf Hf O O Hf Hf O O O Hf Hf O O O O O O O Hf O Hf Hf Hf O O O O O O O Hf O O Hf O O Hf O Hf O O O Hf Hf O Hf O O O O O O O O Hf Hf O Na Na Na O Dy Na Dy O Na O O Na O O", "tags": "10011101101011011000001010011010111000100000101001110010001011000011011122122111111212222111221121222212211112121222111122112111111121211222212111111111111111", "positions_angstrom": [[9.138, 9.018, 14.064], [8.244, 7.063, 5.373], [1.873, 1.411, 7.192], [1.758, 3.979, 11.466], [0.65, 9.058, 12.05], [2.743, 6.191, 10.195], [1.326, 9.439, 7.461], [6.85, 6.483, 10.776], [10.114, 2.94, 9.762], [7.905, 9.722, 8.668], [6.054, 9.687, 12.554], [9.821, 8.393, 6.651], [7.576, 7.743, 11.426], [1.445, 2.751, 12.56], [4.308, 3.884, 6.581], [1.194, 0.789, 10.904], [5.641, 3.569, 10.357], [9.495, 9.501, 8.998], [7.973, 9.884, 5.458], [5.726, 4.216, 5.858], [7.394, 2.097, 5.725], [3.8, 10.243, 7.686], [9.655, 2.21, 11.142], [7.485, 3.846, 7.774], [7.387, 6.078, 9.297], [7.238, 3.66, 6.162], [0.405, 1.994, 6.941], [1.024, 3.62, 10.033], [7.009, 5.219, 11.775], [1.698, 5.361, 7.928], [3.939, 6.522, 11.268], [2.68, 9.256, 8.309], [3.248, 3.647, 10.846], [9.824, 9.742, 12.842], [8.611, 10.081, 11.786], [7.784, 0.582, 7.788], [1.443, 4.853, 6.398], [3.001, 4.612, 5.887], [4.482, 5.307, 12.185], [8.394, 4.509, 5.383], [8.338, 4.94, 8.632], [3.43, 1.327, 7.582], [1.965, 6.646, 8.867], [0.536, 7.417, 8.924], [6.336, 6.848, 15.541], [4.382, 4.26, 8.185], [9.096, 4.192, 9.771], [0.031, 8.687, 8.054], [7.431, 8.528, 7.63], [2.481, 9.395, 9.924], [3.486, 7.7, 12.201], [5.77, 8.056, 14.604], [0.649, 3.451, 6.305], [0.347, 5.81, 5.594], [6.895, 9.731, 9.91], [4.195, 2.248, 6.494], [9.213, 5.822, 5.909], [9.158, 5.789, 7.536], [5.683, 4.217, 11.877], [9.852, 1.128, 6.061], [3.05, 10.275, 12.483], [0.402, 1.641, 12.034], [8.248, 0.815, 6.234], [3.086, 7.684, 8.248], [8.273, 8.459, 6.214], [10.147, 2.132, 8.337], [1.934, 9.934, 11.372], [4.223, 3.358, 9.597], [3.798, 1.894, 9.054], [7.201, 9.346, 11.489], [8.192, 10.357, 16.563], [5.297, 6.89, 10.391], [9.215, 0.969, 21.351], [5.292, 9.806, 22.052], [1.324, 3.407, 17.799], [4.018, 2.663, 23.25], [5.491, 6.126, 21.739], [6.001, 9.261, 20.014], [9.576, 7.845, 20.918], [2.059, 4.239, 19.478], [4.434, 10.388, 15.117], [7.973, 5.576, 18.603], [2.536, 8.228, 14.701], [2.911, 7.688, 22.996], [6.765, 3.39, 17.313], [1.123, 4.339, 21.556], [5.385, 2.593, 21.709], [7.845, 0.926, 22.888], [0.454, 6.335, 21.539], [1.283, 5.249, 12.24], [8.32, 1.965, 18.711], [6.914, 0.37, 19.261], [2.671, 4.342, 22.859], [3.472, 9.643, 23.444], [8.925, 3.744, 20.959], [7.314, 6.692, 20.832], [0.053, 2.537, 21.816], [3.937, 10.227, 17.022], [6.09, 8.074, 22.541], [6.94, 5.914, 23.237], [3.877, 4.246, 21.214], [6.406, 4.312, 21.332], [10.373, 7.967, 16.816], [8.805, 9.447, 22.85], [1.217, 8.284, 22.086], [7.56, 3.791, 19.363], [0.259, 10.286, 19.31], [8.46, 2.038, 16.557], [4.283, 6.274, 17.663], [8.066, 7.548, 22.411], [10.31, 1.145, 16.933], [9.214, 2.596, 23.369], [3.269, 1.396, 18.046], [1.54, 2.672, 23.422], [1.642, 6.097, 23.3], [1.195, 0.68, 21.881], [3.827, 8.271, 17.398], [7.1, 7.442, 19.017], [1.204, 2.422, 20.052], [7.462, 5.927, 14.885], [10.302, 9.776, 21.288], [3.945, 7.716, 21.338], [2.385, 6.146, 16.975], [4.853, 2.706, 17.716], [6.229, 10.483, 23.627], [4.11, 8.964, 13.667], [8.883, 3.637, 15.538], [5.661, 0.591, 17.722], [6.645, 7.52, 17.003], [1.846, 7.981, 16.521], [1.259, 1.436, 18.297], [5.136, 5.761, 15.916], [7.977, 4.24, 22.735], [8.239, 9.282, 18.887], [6.508, 0.865, 21.323], [1.237, 5.988, 19.686], [5.322, 6.486, 19.346], [6.739, 2.678, 23.218], [9.37, 5.972, 22.747], [3.895, 0.867, 21.374], [4.096, 5.954, 23.258], [9.76, 9.699, 17.576], [2.77, 1.062, 23.02], [5.86, 2.538, 19.61], [1.371, 7.189, 13.051], [9.14, 5.732, 16.658], [4.034, 1.809, 13.727], [4.459, 2.962, 15.821], [7.17, 10.025, 14.726], [9.077, 4.874, 13.457], [6.449, 3.818, 15.09], [1.867, 9.965, 17.113], [5.445, 7.088, 8.121], [7.154, 1.64, 15.054], [10.39, 0.736, 13.255], [2.355, 4.105, 15.956], [3.852, 4.357, 18.384], [5.78, 3.206, 13.063]]}, "structure_after_r2SCAN": {"cell_angstrom": [10.5, 10.5, 29.0], "elements": "O O O Si O O O Si Si Si O O O O Si O O O O O O O O O O Si Si O O O Si Si O Si O O Si O O O Si Si Si O Si O O Si O O O O O O O O Si O Si O O Si Si O Si O Si Si O Si O O O Hf O O Hf O O Hf O O O Hf O O Hf Hf Hf O O Hf Hf O O O Hf Hf O O O O O O O Hf O Hf Hf Hf O O O O O O O Hf O O Hf O O Hf O Hf O O O Hf Hf O Hf O O O O O O O O Hf Hf O Na Na Na O Dy Na Dy O Na O O Na O O", "tags": "10011101101011011000001010011010111000100000101001110010001011000011011122122111111212222111221121222212211112121222111122112111111121211222212111111111111111", "positions_angstrom": [[9.444, 8.945, 14.164], [8.244, 7.063, 5.373], [1.873, 1.411, 7.192], [1.737, 4.075, 11.418], [0.909, 9.113, 12.149], [2.81, 6.117, 10.122], [1.326, 9.439, 7.461], [6.892, 6.47, 10.746], [10.1, 2.924, 9.758], [7.905, 9.722, 8.668], [6.308, 9.678, 12.647], [9.821, 8.393, 6.651], [7.642, 7.717, 11.371], [1.228, 2.977, 12.563], [4.308, 3.884, 6.581], [1.577, 0.886, 11.126], [5.639, 3.498, 10.34], [9.495, 9.501, 8.998], [7.973, 9.884, 5.458], [5.726, 4.216, 5.858], [7.394, 2.097, 5.725], [3.8, 10.243, 7.686], [9.759, 2.009, 11.036], [7.485, 3.846, 7.774], [7.417, 6.112, 9.248], [7.238, 3.66, 6.162], [0.405, 1.994, 6.941], [0.95, 3.725, 10.016], [7.079, 5.19, 11.68], [1.698, 5.361, 7.928], [3.985, 6.394, 11.24], [2.68, 9.256, 8.309], [3.194, 3.624, 10.812], [10.036, 9.715, 12.92], [8.871, 9.919, 11.792], [7.784, 0.582, 7.788], [1.443, 4.853, 6.398], [3.001, 4.612, 5.887], [4.557, 5.176, 12.152], [8.394, 4.509, 5.383], [8.338, 4.94, 8.632], [3.43, 1.327, 7.582], [1.965, 6.646, 8.867], [0.536, 7.417, 8.924], [7.006, 6.513, 15.217], [4.382, 4.26, 8.185], [9.021, 4.124, 9.782], [0.031, 8.687, 8.054], [7.431, 8.528, 7.63], [2.53, 9.432, 9.925], [3.565, 7.611, 12.121], [6.194, 7.54, 14.234], [0.649, 3.451, 6.305], [0.347, 5.81, 5.594], [7.001, 9.781, 9.981], [4.195, 2.248, 6.494], [9.213, 5.822, 5.909], [9.158, 5.789, 7.536], [5.822, 4.149, 11.852], [9.852, 1.128, 6.061], [3.43, 10.111, 12.524], [0.496, 1.64, 12.054], [8.248, 0.815, 6.234], [3.086, 7.684, 8.248], [8.273, 8.459, 6.214], [10.147, 2.132, 8.337], [2.219, 9.937, 11.48], [4.214, 3.352, 9.604], [3.798, 1.894, 9.054], [7.4, 9.326, 11.537], [8.696, 10.091, 16.83], [5.331, 6.818, 10.366], [9.996, 0.432, 21.047], [6.073, 9.269, 21.748], [1.984, 2.894, 17.481], [4.799, 2.126, 22.945], [6.272, 5.59, 21.435], [6.66, 8.822, 19.552], [10.383, 7.288, 20.636], [2.759, 3.671, 19.198], [5.014, 9.829, 15.214], [8.724, 5.143, 18.223], [3.057, 7.841, 14.672], [3.692, 7.152, 22.691], [7.483, 2.948, 17.08], [1.904, 3.802, 21.252], [6.166, 2.056, 21.405], [8.626, 0.39, 22.583], [1.235, 5.799, 21.235], [1.375, 5.408, 12.152], [9.184, 1.647, 18.45], [7.725, -0.146, 18.878], [3.452, 3.805, 22.554], [4.253, 9.107, 23.14], [9.712, 3.274, 20.657], [8.06, 6.236, 20.486], [0.834, 2.001, 21.512], [4.561, 9.607, 17.138], [6.872, 7.538, 22.236], [7.721, 5.377, 22.932], [4.658, 3.71, 20.909], [7.187, 3.775, 21.028], [10.996, 7.446, 16.604], [9.586, 8.911, 22.545], [1.998, 7.747, 21.782], [8.307, 3.357, 19.086], [0.943, 9.8, 19.01], [9.215, 1.67, 16.325], [4.878, 5.639, 17.432], [8.847, 7.011, 22.106], [10.995, 0.583, 16.546], [9.995, 2.059, 23.064], [3.945, 0.909, 17.868], [2.321, 2.135, 23.117], [2.423, 5.561, 22.996], [1.976, 0.144, 21.576], [4.372, 7.63, 17.424], [7.836, 6.93, 18.663], [1.896, 1.872, 19.732], [8.147, 5.601, 14.567], [11.084, 9.24, 20.983], [4.726, 7.18, 21.033], [3.048, 5.528, 16.547], [5.593, 2.147, 17.458], [7.01, 9.946, 23.322], [4.531, 8.651, 13.602], [9.552, 3.281, 15.279], [6.327, 0.102, 17.41], [7.45, 7.442, 16.507], [2.481, 7.4, 16.461], [1.92, 0.944, 17.961], [5.956, 5.369, 15.798], [8.758, 3.703, 22.43], [9.049, 8.673, 18.765], [7.289, 0.328, 21.018], [2.062, 5.479, 19.364], [6.102, 5.922, 18.962], [7.52, 2.142, 22.913], [10.151, 5.436, 22.442], [4.676, 0.33, 21.069], [4.877, 5.418, 22.954], [10.444, 9.203, 17.362], [3.552, 0.526, 22.716], [6.667, 1.992, 19.305], [1.493, 7.248, 13.194], [9.934, 5.307, 16.383], [5.182, 1.235, 13.675], [5.203, 2.555, 15.609], [7.452, 9.592, 15.132], [9.948, 4.608, 13.421], [7.191, 3.475, 14.908], [2.521, 9.437, 17.009], [5.429, 7.078, 8.144], [7.791, 1.208, 14.933], [10.502, 0.75, 13.285], [3.053, 3.489, 15.59], [4.531, 3.769, 18.148], [6.13, 3.107, 12.968]]}, "notes_on_the_results": {"known_limit": "Where our DFT code holds a lanthanide's 4f shell in the core, it uses pslibrary's PAW files with an added f projector. That projector was set by agreement with VASP, so a repeat in VASP isn't wholly independent. "}, "run_times": ["melt and quench of 2 cells with the learned potential PET-MAD, 64 runs (158 atoms): 2,603 to 5,170 s each on 4 vCPUs (AMD EPYC, Intel Xeon).", "r²SCAN relaxation in our DFT code, 127 runs (158 atoms): 119 to 779 s each on 16 vCPUs (AMD EPYC, Intel Xeon).", "HSE06 single point in our DFT code, 4 runs (158 atoms): 431 to 1,361 s each on 16 vCPUs (AMD EPYC, Intel Xeon)."]}